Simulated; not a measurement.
{"formula": "Ni3Zn4", "space_group": "P6_3/m", "property": "Bader charges", "method": {"name": "r²SCAN, with Bader's analysis of the density", "program": "our DFT code", "known_error": "In our tests on over 100 crystals, our DFT code's and VASP's mean charges of an element differed by 0.01 e in the median, and by about 0.3 e at most, in perchlorates, where our DFT code's match a calculation with all the electrons."}, "notes": ["Sites are numbered by element in the order of the structure's list, and are given only where an element's atoms differ by 0.05 e or more.", "A Bader charge is not an oxidation state: in a salt it's usually smaller, and in an alloy it also counts how the atoms share the space.", "Our own script averages the atoms' charges, and gives any maximum of the density on a bond between two like atoms of a non-metal or metalloid to those atoms.", "Electrons between the atoms, as in an electride, count as an atom's unless the density has a maximum there."], "values": {"mean_charges_e": {"Ni": -0.22, "Zn": 0.16}, "charges_of_unlike_sites_e": {"Zn1": 0.24, "Zn2": 0.14}, "mean_basin_volumes_Å3": {"Ni": 12.1, "Zn": 11.8}}, "structure": {"cell": {"a": 6.819, "c": 4.152}, "sites": [["Ni", "6h", 0.4741, 0.098, 0.25], ["Zn", "2c", "1/3", "2/3", 0.25], ["Zn", "6h", 0.0428, 0.7923, 0.25]], "relaxed_in": "r²SCAN", "starting_structure": "a calculated one from the Open Quantum Materials Database"}, "ground_state": {"method": "r²SCAN", "program": "our DFT code", "energy_above_hull_meV_per_atom": 67, "magnetic_order": "none"}, "run_times": {"this_property": ["Our DFT code, r²SCAN single point with Bader charges (14 atoms, 768 k-points): 17 s on 16 vCPUs (AMD EPYC)."]}}